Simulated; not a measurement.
{"property": "XPS core-level shifts at a defect", "host": "rutile TiO₂", "formula": "TiO2", "space_group": "P4_2/mnm", "defect": "Mg on a site of Ti next to an interstitial H", "symbol": "Mg_Ti–H_i(-1)", "charge": -1, "series": ["Core-level shifts of Mg in rutile TiO₂", "Core-level shifts of the host's atoms around a guest on a site of Ti next to an interstitial H in rutile TiO₂"], "method": "Every value is calculated by DFT, and not measured, in the plane-wave PAW program VASP 6.6.1. The cell has 144 sites, on a lattice from r²SCAN in our DFT code, with one mean-value k-point, a cutoff of 410 eV and the PAW files H, Mg_GW, O and Ti_sv. The start is the lowest state of this charge in an earlier search of many sites, shapes and spins, in r²SCAN and HSE06. Its relaxation is in the meta-GGA r²SCAN, as a closed shell. That state's bonds, charges and core levels are used to choose at most three atoms, within 5.5 Å of the defect. On that structure, r²SCAN, the screened hybrid HSE06 and the GGA PBEsol give each one's binding energy as the difference of two total energies (ΔSCF), without and with a whole core hole. Its electron leaves the cell, the valence electrons relax, and the atoms and the other core electrons are held. The hole has no spin, and there is no spin–orbit coupling. Such an energy holds a constant of the PAW file, so only its shift is given, from a reference in the same supercell. Our own code aligns each cell with the perfect one by its far atoms' core levels, and takes out the potential of a charged defect's images, as Kumagai and Oba's point charges (Phys. Rev. B 89, 195205) in the crystal's calculated static permittivity. Bader charges are from critic2, with the smooth valence density summed in the whole density's basins, so they can differ from all-electron ones. The warm-ups start from neutral atoms' density, which in a charged cell draws a harmless warning from VASP's mixer (BRMIX).", "definitions": "A positive shift is to a higher binding energy. It's that between two peaks of one sample, with one Fermi level, in the limit of few defects. A defect that moves the Fermi level also moves all the peaks together, which isn't counted. A charged defect's own potential is counted, with no screening by free carriers or by a nearby defect of the other sign. The initial-state part is from the Kohn–Sham core level in the ground state, and the screening part is the rest, which is negative where the electrons screen the hole better than at the reference. The final state is the one that an SCF with a closed shell reached, and there are no satellites, widths or intensities. Few atoms lie beside a dilute defect, so a shift doesn't show that its peak could be seen. A small v is a vacancy.", "lab_check": "This method missed its lab check, whose mark was a mean miss of 25%. On 36 shifts of a host's atom with one or two known bonds changed, r²SCAN's mean miss was 0.63 eV, or 56% of the measured shifts' mean size (59% in HSE06 and 52% in PBEsol). Of the 34 that were measured at 0.3 eV or more, it gave 33 the right sign and 1 almost no shift, but it gave the smaller shift of Si–H in silicon the wrong sign. All are lines of O, C, Si, Ge or As, so no metal's line was checked, and none was measured at a lone defect in a bulk crystal. They are of the same bond at a surface, at an interface or in a film, where its strain, screening and charge differ. Our shift was too large in 13 of the 14 where our defect was charged (mostly O–H), and too small in 15 of the 22 where it was neutral. On 6 shifts between two forms of a guest, mostly in heavily doped or implanted samples, r²SCAN's mean miss was 2.55 eV (89%), with every sign right. Most of that miss is from two shifts in SiO₂ between forms of opposite charge, which it made about 2.5 times too large.", "known_error": "In our tests in r²SCAN, a cell about twice as large moved 35 shifts at 16 charged defects by a mean 0.02 eV (1.5% of their mean size) and at most 0.08, and 12 shifts at 6 neutral ones by a mean 0.04 eV (6%) and at most 0.15, at a deep defect in silicon. A cutoff of 600 eV with harder PAW files for the light elements moved 20 shifts by a mean 0.01 eV (0.7%). Like atoms' core levels in the perfect cells differ by up to 0.04 eV, and mostly by under 0.01, so a shift of under 0.1 eV means little. Searching 61 defects again, with three times the random moves, found a lower state at 7 of their 183 stable charges (4%).", "notes": ["H has no core level.", "In our test on one pair of gas molecules, the frozen core of this PAW file for Mg made the Mg 2p shift 13% larger than all-electron ΔSCF's in PySCF."], "lines": [{"line": "Mg 2p", "atom": "Mg2", "which": "the defect's own Mg", "neighbours_in_r²SCAN": "6 O at 2.02 to 2.07 Å", "Bader_charge_in_r²SCAN_e": 1.69, "against": "the line of Mg_Ti(-2) in the same crystal", "shift_eV": {"r²SCAN": 0.04, "HSE06": 0.06, "PBEsol": 0.02}, "agreement_between_methods": "The three methods agree that it's within 0.1 eV of zero. They span 0.04 eV.", "parts_in_r²SCAN_eV": {"initial_state": 0.01, "screening": 0.03}, "alignment_and_images_included_in_r²SCAN_eV": -0.01, "reference_sites_in_r²SCAN": [{"neighbours": "6 O at 2.03 to 2.04 Å", "Bader_charge_e": 1.69}]}, {"line": "O 1s", "atom": "O3", "which": "an O that is bonded to H, and is on or near a site of its own, 1.0 Å from the nearest part of the defect", "neighbours_in_r²SCAN": "1 H at 0.98 Å, 1 Mg at 2.07 Å and 2 Ti at 2.09 Å", "Bader_charge_in_r²SCAN_e": -1.35, "against": "the line of O in the perfect crystal", "shift_eV": {"r²SCAN": 1.53, "HSE06": 1.52, "PBEsol": 1.38}, "agreement_between_methods": "The three methods agree on the sign. They span 0.15 eV, or 10% of their mean size.", "parts_in_r²SCAN_eV": {"initial_state": 0.39, "screening": 1.14}, "alignment_and_images_included_in_r²SCAN_eV": -0.03, "reference_sites_in_r²SCAN": [{"neighbours": "3 Ti at 1.95 to 1.98 Å", "Bader_charge_e": -1.17}]}, {"line": "O 1s", "atom": "O8", "which": "of the O at and around the defect, the one with the largest negative initial-state shift, which is on or near a site of its own, 2.1 Å from the nearest part of the defect", "neighbours_in_r²SCAN": "2 Ti at 1.85 to 1.89 Å and 1 Mg at 2.05 Å", "Bader_charge_in_r²SCAN_e": -1.18, "against": "the line of O in the perfect crystal", "shift_eV": {"r²SCAN": -0.2, "HSE06": -0.25, "PBEsol": -0.18}, "agreement_between_methods": "The three methods agree on the sign. They span 0.07 eV, or 33% of their mean size.", "parts_in_r²SCAN_eV": {"initial_state": -0.32, "screening": 0.12}, "alignment_and_images_included_in_r²SCAN_eV": -0.03, "reference_sites_in_r²SCAN": [{"neighbours": "3 Ti at 1.95 to 1.98 Å", "Bader_charge_e": -1.17}]}], "structure_in_r²SCAN": {"shape": "One H lies between the sites, with 1 O at 0.98 Å. One Mg lies on a 6-fold site of Ti, with 6 O at 2.02 to 2.07 Å and 1 H at 2.41 Å. Those two atoms are 2.41 Å apart.", "largest_force_eV_per_Å": 0.03, "triplet_above_the_closed_shell_at_this_structure_and_k_point_eV": 2.4, "nearest_and_most_shifted_atoms": {"columns": "atom, x, y and z (Å from the defect's middle), Bader charge (e), and initial-state shift (eV; Mg 2p, O 1s and Ti 2p) from its own site in the perfect crystal, or for one of the defect's own atoms from its reference", "rows": ["H1 -0.096 -0.927 0.768 +0.66 –", "Mg2 0.097 0.927 -0.768 +1.69 +0.01", "O3 -0.725 -0.177 0.777 -1.35 +0.39", "O4 -1.364 2.320 -0.756 -1.17 -0.19", "O5 1.014 1.838 -2.329 -1.18 -0.31", "O6 0.998 1.846 0.804 -1.19 -0.32", "O7 1.536 -0.521 -0.746 -1.18 -0.23", "O8 -0.836 -0.029 -2.326 -1.18 -0.32", "O9 0.934 -2.731 0.724 -1.20 +0.01", "O10 1.502 -0.477 2.191 -1.18 -0.06", "Ti11 -2.401 -1.423 0.713 +2.31 -0.18", "O12 -1.355 -2.318 2.196 -1.18 -0.03", "O13 -1.341 -2.294 -0.751 -1.18 +0.00", "Ti14 0.147 1.019 2.245 +2.32 -0.18", "Ti15 2.470 -1.374 0.689 +2.32 -0.14", "Ti16 0.086 0.926 -3.673 +2.33 -0.21"]}, "references": {"Mg_Ti(-2)": "One Mg lies on a 6-fold site of Ti, with 6 O at 2.03 to 2.04 Å."}, "primitive_cell_Å": ["0.0000 0.0000 2.9532", "4.5962 0.0000 0.0000", "0.0000 4.5962 0.0000"], "supercell_matrix": [[3, 0, 2], [-3, 2, 0], [-3, 0, 2]], "nearest_image_Å": 12.8}, "run_times": ["r²SCAN relaxation in VASP, with core levels and a triplet's single point, 2 runs (144 to 145 atoms): 1,209 to 2,224 s each on 16 vCPUs (AMD EPYC, Intel Xeon).", "r²SCAN relaxation of the perfect cell in VASP, with core levels and Bader charges (144 atoms): 364 s on 16 vCPUs (AMD EPYC).", "r²SCAN single point in VASP, and its Bader charges in critic2, 3 runs (144 to 145 atoms): 232 to 380 s each on 16 vCPUs (AMD EPYC, Intel Xeon).", "r²SCAN single points without a core hole and with each, in VASP, from a semilocal warm-up, 3 runs (144 to 145 atoms): 408 to 1,012 s each on 16 vCPUs (AMD EPYC).", "HSE06 single point without a core hole, in VASP, from a semilocal warm-up, 3 runs (144 to 145 atoms): 1,657 to 3,202 s each on 16 vCPUs (AMD EPYC).", "HSE06 single point with a core hole, in VASP, from a semilocal warm-up, 5 runs (144 to 145 atoms): 1,951 to 3,038 s each on 16 vCPUs (AMD EPYC, Intel Xeon).", "PBEsol single points without a core hole and with each, in VASP, from a semilocal warm-up, 3 runs (144 to 145 atoms): 181 to 658 s each on 16 vCPUs (AMD EPYC, Intel Xeon).", "PBEsol single point without a core hole, in VASP, from a semilocal warm-up (144 atoms): 177 s on 16 vCPUs (AMD EPYC)."]}